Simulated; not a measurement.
{"formula": "Na2Se2O7", "space_group": "P-1", "property": "lattice thermal conductivity", "of": {"temperature_K": 300}, "method": {"name": "the phonons' Boltzmann equation with three-phonon, four-phonon and isotope scattering, and wave-like tunnelling between branches, on forces from r²SCAN", "program": "The DFT code, and phono3py 4.13, with our own scripts for the force constants, the four-phonon rates and the isotopes' scattering", "known_error": "In our test of r²SCAN near 300 K on 7 crystals with such strongly damped phonons, it was typically a factor of 1.4 from the measured value, and mostly too low. Our first tests had four-phonon rates from the quartic constants alone. With this record's method, on r²SCAN's or r²SCAN+rVV10's forces from the DFT code, 68 crystals' conductivities near 300 K lay a median of 12% above their measured values, and missed them by a factor of 1.3 on average. Most of those have no molecular ion."}, "notes": ["The crystal is taken as perfectly ordered, and any mixing of its elements on one kind of site, as in a solid solution, would usually lower the conductivity, and greatly if their masses differ widely.", "The conductivity is a mean over directions, for the perfect lattice as it is at 0 K, whether or not that survives to this temperature.", "The force constants were fitted to the forces in 142 randomly displaced supercells, with Born charges found by perturbation theory with r²SCAN.", "The strongest bonds set the cubic forces' share, which says little of a loosely held atom.", "The carriers' medians are weighted by the heat that each mode carries, and that of the free path needn't be the product of the other two. These medians follow whichever modes still carry the heat, so more scattering can raise them.", "Branches are counted from the lowest at each wavevector.", "The phonons' mesh has 343 wavevectors, and a listed mode's share of the heat is that of all its equivalent wavevectors together. The modes nearest Γ also stand for the longer waves that the mesh misses, so their shares, and those of the lowest frequencies, depend on the mesh.", "Tunnelling between branches is in the conductivity, and is left out of the shares of the heat and of the medians.", "An element's sites are numbered in the order in which the structure lists them.", "Wavevectors q are in the reciprocal axes of the conventional cell.", "The remaining notes are on the crystal's structure and ground state.", "The gap in r²SCAN is typically 20 to 30% too narrow, by our tests."], "caution": "Some of these results are doubtful; see the notes after them.", "values": {"conductivity_W_per_m_K": 1.1, "conductivity_by_axis_W_per_m_K": {"a": 0.89, "b": 1.2, "c": 1.1}, "principal_conductivities_W_per_m_K": [0.85, 1.1, 1.3], "isotopically_pure_conductivity_W_per_m_K": 1.1, "conductivity_in_100_nm_grains_W_per_m_K": 0.99, "conductivity_by_axis_within_one_100_nm_grain_W_per_m_K": {"a": 0.84, "b": 1.1, "c": 1.0}, "frequency_below_which_heat_is_carried_in_100_nm_grains_cm-1": {"50%": 47, "90%": 357}, "percent_of_heat_by_the_lowest_three_branches_in_100_nm_grains": 60, "lattice_thermal_diffusivity_mm2_per_s": 0.49, "isochoric_heat_capacity_MJ_per_m3_K": 2.23, "heat_carriers": {"median_free_path_nm": 6.6, "median_speed_km_per_s": 1.9, "median_lifetime_ps": 3.1, "percent_of_heat_capacity_that_carries_half_the_heat": 1.0}, "frequency_below_which_heat_is_carried_cm-1": {"50%": 41, "90%": 347}, "percent_of_heat_by_frequency_cm-1": {"0 to 100": 80, "100 to 200": 8, "200 to 300": 1, "300 to 400": 4, "400 to 500": 1, "500 to 600": 0, "over 600": 5}, "percent_of_heat_by_branch": {"1": 23, "2": 24, "3": 18, "4": 3, "5": 3, "6": 3, "7 to 66": 26}, "modes_that_carry_the_most_heat": [{"branch": 1, "at": "q = (0, 0, 1/7)", "equivalent_wavevectors": 2, "frequency_cm-1": 14, "speed_km_per_s": 2.1, "lifetime_ps": 38, "percent_of_heat": 3.0}, {"branch": 2, "at": "q = (0, 1/7, 0)", "equivalent_wavevectors": 2, "frequency_cm-1": 16, "speed_km_per_s": 2.3, "lifetime_ps": 24, "percent_of_heat": 2.4}, {"branch": 1, "at": "q = (0, 1/7, 0)", "equivalent_wavevectors": 2, "frequency_cm-1": 12, "speed_km_per_s": 1.8, "lifetime_ps": 38, "percent_of_heat": 2.4}, {"branch": 3, "at": "q = (0, 1/7, 0)", "equivalent_wavevectors": 2, "frequency_cm-1": 31, "speed_km_per_s": 4.2, "lifetime_ps": 6.6, "percent_of_heat": 2.1}, {"branch": 2, "at": "q = (0, 0, 1/7)", "equivalent_wavevectors": 2, "frequency_cm-1": 16, "speed_km_per_s": 2.1, "lifetime_ps": 23, "percent_of_heat": 1.9}, {"branch": 3, "at": "q = (0, 0, 1/7)", "equivalent_wavevectors": 2, "frequency_cm-1": 31, "speed_km_per_s": 4.2, "lifetime_ps": 5.6, "percent_of_heat": 1.9}, {"branch": 1, "at": "q = (1/7, 0, 0)", "equivalent_wavevectors": 2, "frequency_cm-1": 13, "speed_km_per_s": 2.0, "lifetime_ps": 19, "percent_of_heat": 1.5}, {"branch": 3, "at": "q = (0, 1/7, 1/7)", "equivalent_wavevectors": 2, "frequency_cm-1": 37, "speed_km_per_s": 3.6, "lifetime_ps": 7.0, "percent_of_heat": 1.5}], "heat_capacity_weighted_anharmonic_linewidth_percent_of_frequency": 5.2, "cubic_forces_at_classical_thermal_displacements_percent_of_harmonic": 17, "four_phonon_percent_of_heat_carrying_phonons_scattering": 14, "tunnelling_percent_of_conductivity": 30}, "structure": {"cell": {"a": 6.974, "b": 6.96, "c": 7.053, "alpha": 82.28, "beta": 65.88, "gamma": 81.57}, "sites": [["Na", "2i", 0.2305, 0.3517, 0.3974], ["Na", "2i", 0.2449, 0.9293, 0.7653], ["Se", "2i", 0.2516, 0.8615, 0.2802], ["Se", "2i", 0.3058, 0.4033, 0.8627], ["O", "2i", 0.1468, 0.4239, 0.1019], ["O", "2i", 0.1329, 0.6904, 0.4489], ["O", "2i", 0.132, 0.9701, 0.1352], ["O", "2i", 0.2452, 0.2727, 0.7267], ["O", "2i", 0.3337, 0.0085, 0.3861], ["O", "2i", 0.4056, 0.6016, 0.7363], ["O", "2i", 0.4785, 0.7477, 0.0873]], "relaxed_in": "r²SCAN", "starting_structure": "a calculated one from the Materials Project"}, "ground_state": {"method": "r²SCAN", "program": "dft", "energy_above_hull_meV_per_atom": 0, "magnetic_order": "none"}, "notes_on_the_results": {"notes": ["The isotopes' scattering is by Tamura's formula, with each atom's density of modes from our own sum over 15,151 wavevectors, in place of phono3py's widths.", "The four-phonon rates are our own sum of the golden rule. Beside the quartic constants, their amplitude has the cubic ones in second order, which cancel much of the quartic term where stiff bonds swing.", "Resonances, which the three-phonon rates already count, are subtracted from the four-phonon ones, and a rate that then falls below zero is set to zero.", "The direction of the lowest principal value lies 22° from a.", "The value along c is rough, since in the relaxation-time approximation it changes by 32% between a coarser mesh of phonons and this one.", "The conductivity would be 13% higher without four-phonon scattering, and unchanged in the relaxation-time approximation.", "Our own correction for the longest sound waves, which phono3py's mesh samples poorly, gives 10% of the conductivity.", "The grains' walls are taken to scatter every phonon. The conductivity in grains includes 0.32 W/(m K) of tunnelling, which was calculated again with the walls' scattering added to the modes' widths. The values by axis within one grain include tunnelling.", "Tunnelling isn't calculated again for the mean values without four-phonon scattering and with one isotope of each element, but is held at 0.32 W/(m K).", "By the fitted force constants, the lowest optical mode at Γ is 60 cm⁻¹, with 46% of its kinetic energy on O (18% on O1), 35% on Se (25% on Se2) and 19% on Na (16% on Na2); and the lowest mode of the waves that double the cell, at q = (0, 0, 1/2), is 37 cm⁻¹, moving the atoms mostly along a, with 49% of its kinetic energy on Se (27% on Se2 and 22% on Se1), 34% on O and 17% on Na. Under 40 cm⁻¹ the fit can be off by tens of cm⁻¹, and can hide a weak instability. A mode can be low because its atoms are heavy, so these shares needn't show which atom is held most loosely.", "At 300 K its phonons are strongly damped. Heat then also shifts their frequencies, which is left out, and can change the value by a third or more.", "A separate calculation of its harmonic spectrum, by frozen waves, found no imaginary mode at its own wavevectors.", "The remaining notes are on the crystal's structure and ground state.", "Learned potentials relaxed some other structures of this formula and put them higher, and DFT didn't calculate them, so one may still be lower."]}, "run_times": {"this_property": ["Drawing of randomly displaced supercells: 4 s on 4 vCPUs (AMD EPYC).", "r²SCAN single point, 86 runs: from 11 s (66 atoms, 2 k-points) to 2.6 min (110 atoms, 4 k-points) on 4 vCPUs, summing to 48 min.", "r²SCAN single point, 59 runs: from 8 s (88 atoms, 4 k-points) to 33 s (110 atoms, 2×2×2 k-mesh) on 16 vCPUs (AMD EPYC), summing to 15 min.", "r²SCAN single point (110 atoms, 2×2×2 k-mesh): 3 s on one H100 GPU.", "r²SCAN DFPT permittivity and Born charges with their ground state (22 atoms, 36 k-points, further k-points of its own for the field's response): 77 s on 4 vCPUs (Intel Xeon Platinum 8488C).", "phono3py and our own script, phonon Boltzmann transport with three-phonon scattering and randomly sampled four-phonon processes, after a fit of force constants to given forces (22 atoms, 343 three-phonon q-points): 35 min on 16 vCPUs (Intel Xeon).", "Together these used 16 vCPU-hours and 3 s of an H100."]}}